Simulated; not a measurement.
{"formula": "BiVO4", "space_group": "Pbcn", "property": "point defect", "of": {"defect": "interstitial H"}, "method": {"name": "r²SCAN supercell at one k-point, searched from several starting structures in PBEsol, corrected for its size, and set against HSE06's band edges", "program": "VASP 6.6.1, with our DFT code for the band edges and the permittivity, and pydefect 0.10.1 for the correction", "known_error": "This sort of defect wasn't checked systematically, but donors' levels deeper than 0.1 eV were 0.4 eV from measured ones on average, and anion vacancies' 0.6 eV; formation energies were 0.5 eV off for Schottky and Frenkel pairs, nearly all in halides, and a like calculation of neutral oxygen vacancies was 0.8 eV off."}, "notes": ["Only its likeliest places were calculated, so a lower one may have been missed. Only the nearest neighbours are listed, so longer bonds may be left out. In such a compound of Bi and V, HSE06's gap may be too wide as well as too narrow, and the levels' depths err with it. The edges' error also passes into the formation energies of charged states, and of those with a shallow or localised carrier.", "The remaining notes are on the crystal's structure and ground state.", "A real form can lie above another if it is made at high pressure or temperature. DFT can also misrank two forms, as r²SCAN puts rutile above anatase, and hcp Co above bcc.", "With spin–orbit coupling a gap in r²SCAN is usually too narrow, so it needn't be nearer the real one than the gap without."], "caution": "Some of these results are doubtful; see the notes after them.", "structure": {"cell": {"a": 5.023, "b": 11.979, "c": 5.307}, "sites": [["Bi", "4c", 0, 0.1148, 0.25], ["V", "4c", 0, 0.3935, 0.25], ["O", "8d", 0.1467, 0.3076, 0.0436], ["O", "8d", 0.2442, 0.0343, 0.9154]], "relaxed_in": "r²SCAN", "starting_structure": "a measured one from the Crystallography Open Database"}, "values": {"host_band_gap_eV": 3.73, "stable_charges": [1, 0], "transition_levels": [{"charges": "+1/0", "above_valence_band_eV": 2.62, "below_conduction_band_eV": 1.11}], "formation_energy_with_fermi_level_at_valence_band_top_eV": {"+1": -1.91, "0": 0.72, "-1": 5.18}, "formation_energy_with_fermi_level_in_mid_gap_eV": -0.04, "growth_for_these_energies": {"favours_the_defect": "most", "chemical_potentials_from_elements_at_0_K_eV": {"H": -0.71}, "in_equilibrium_with": ["H₂ gas at 1000 K and 1 bar"]}, "unpaired_electrons": {"+1": 0, "0": 1}, "capture_of_a_carrier": {"charge_before": 0, "captures": "hole", "zero_phonon_line_eV": 2.63, "relaxation_energy_eV": 0.9, "mean_phonon_energy_meV": 72, "huang_rhys_factor": 12.6, "classical_barrier_to_nonradiative_capture_eV": 0.82, "emission_peak_if_radiative_eV": 1.72, "emission_width_at_300_K_eV": 0.64}}, "ground_state": {"method": "r²SCAN", "program": "our DFT code", "energy_above_hull_meV_per_atom": 8, "magnetic_order": "none"}, "notes_on_the_results": {"notes": ["Charges from +1 to −1 were calculated, in a supercell of 96 atoms whose images lie 10.6 Å apart. There, at one mean-value k-point, away from Γ, VASP relaxed twelve defect structures with PBEsol, and then, with r²SCAN, the best at each charge that the defect held. A relaxation stops, often at its first step in the second functional, once it is predicted to gain under 4 meV more in the first or 8 meV in the second, and that gain is counted. One that runs out of steps may have up to 50 meV left. The size correction (after Kumagai and Oba) uses a static permittivity taken as 34 to 189 by axis. In our DFT code's perturbation theory with r²SCAN a polar vibration is too near zero in frequency to fix the permittivity, and that vibration is taken as real and very soft.", "Aligned by the mean electrostatic potential, HSE06's valence-band top lies 0.52 eV below r²SCAN's, and its conduction-band bottom 0.46 eV above r²SCAN's, whose gap is 2.76 eV with the supercell's settings. These values leave out spin–orbit coupling, which narrows the ground state's gap by 0.16 eV. Unless it is said below, a deep level stays put while those edges move, so its depth changes by that edge's shift.", "At a charge of +1, it has 1 O at 0.99 Å. At a charge of 0, with one unpaired electron and 86% of the atoms' spin on one V, it has 1 O at 0.98 Å.", "At a charge of −1 it or the atoms near it can rearrange, but the best such structure that was found misses being stable by 0.73 eV where it comes nearest: it has 1 V at 1.71 Å.", "At a charge of 0 the defect can capture a hole from the valence-band top, which frees 2.63 eV. The atoms then move, by 3.4 amu^½ Å in mass-weighted distance, and give 0.90 eV to phonons, so the emission peaks at 1.72 eV. Of that relaxation, 0.27 eV is the correction for the cell's size, mostly for the ions' polarisation beyond it. The motion and its forces are only those within the cell. By the forces that set off that motion, the phonons' mean energy is 72 meV, and so the Huang–Rhys factor is 13. That makes the band 0.60 eV wide at half its height in the cold, and 0.64 eV at 300 K. The two states' parabolas cross 0.82 eV up, which is the classical barrier to capture without light. Any error in HSE06's gap passes into these energies. Stiff modes rule the phonons' mean energy, so the Huang–Rhys factor is a lower bound. The hole is taken from its band's edge, though by this method it first traps itself in this crystal, by 0.15 eV, which would lower the zero-phonon line by as much. In our tests in GaN, this method's emission peaks were 0.15 to 0.9 eV too low.", "H₂ is taken as no richer than at 1000 K and 1 bar, and all else is at 0 K. Steam and hydrogen's other gaseous compounds are counted only as solids at 0 K, so in a crystal that hydrogen reduces easily the true formation energy is higher. With the Fermi level less than 1.91 eV above the valence-band top its energy is below zero, so it would form until it had pushed the Fermi level back.", "The remaining notes are on the crystal's structure and ground state.", "The crystal lies 8 meV per atom above another structure of this formula, one from the Materials Project in space group I4_1/a.", "Without spin–orbit coupling, a wide gap in r²SCAN of an oxide of Bi is typically within about 10% of the measured edge of absorption."]}, "run_times": {"this_property": ["Our DFT code, r²SCAN single point (24 atoms, 32 k-points): 13 s on 4 vCPUs (Intel Xeon 6975P-C).", "Our DFT code, HSE06 single point with band energies (24 atoms, 36 k-points, bands at 6 k-points): 3.5 min on 16 vCPUs (AMD EPYC).", "Our DFT code, r²SCAN single point with band energies (24 atoms, 64 k-points, bands at 4 k-points): 14 s on 4 vCPUs (AMD EPYC 9R45).", "Our DFT code, r²SCAN DFPT Γ-point phonons, permittivity and Born charges with their ground state (24 atoms, 48 k-points, further k-points of its own for the field's response): 6.5 min on 16 vCPUs (Intel Xeon).", "Our DFT code, r²SCAN DFPT Γ-point phonons with their ground state (24 atoms, 192 k-points): 4.4 min on 16 vCPUs (Intel Xeon).", "pydefect, finite-size charge corrections, 14 runs: 2 to 3 s each on 4 vCPUs (AMD EPYC), summing to 37 s.", "Its runs, timed or not, include those on the perfect crystal, and any on an element, but not those behind its hull of competing phases."]}}